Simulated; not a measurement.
{"material": "amorphous SiO₂/largely crystalline HfO₂ with an oxide layer of 75% Lu and 25% Nb", "family": "dipole layers between amorphous silica and largely crystalline hafnia", "design": {"dopant": "Lu", "codopant": "Nb", "share": 25}, "added_cations_1e14_per_cm2": {"Lu": 5.44, "Nb": 1.81}, "method": "Learned potentials made this structure. NEP89 quenched the two films, and PET-MAD relaxed them, and then, with every mass set to 25 u, melted the middle of the stack at 5000 K, held it at 3200 K for 4.5 ps, cooled it to 1400 K in 9 ps and then to 100 K, and relaxed it. r²SCAN at 500 eV (PAW, Γ point, dipole correction) then relaxed it for up to 12 steps, towards 0.12 eV/Å. Atoms tagged 0 stayed where the potentials put them, and those tagged 2 moved as one body. The undoped stacks' and crystalline oxides' values were calculated beforehand in the DFT code, with the same PAW files. A threshold shift is the vacuum step of a blank, which is the same stack with a layer of HfO₂, less this stack's.", "check_against_measurements": "This method missed its check: for six elements, differences between mean shifts were 0.32 V off, where 0.25 was allowed and predicting no change gives 0.44. That supports a large change's direction, and not its size. The other quantities are unchecked. No measured shift was compared for Lu. No measured shift was compared for Nb.", "limits": "There is no silicon channel, gate metal or fixed charge, and the layer was put at the interface by hand. The potentials have no explicit long-range electrostatics. PET-MAD's energies favour large dipoles more than r²SCAN's do, so it probably exaggerates differences between layers. The slab's free faces can set its gap. The melt's height is fixed by an assumed volume for each oxide, which the added thickness mostly repeats.", "note": "This is one small glass. Its step scatters from glass to glass by 0.6 to 1.2 V, depending on the layer, so only the mean of many is a prediction. A state's shares are as the DFT code divides it among the atoms, and another division would give other shares.", "zero_of_the_shifts": "The blank only adds HfO₂ to HfO₂, which should shift nothing, yet its vacuum step lies 0.26 ± 0.05 V from that of the stack with no layer, for an unknown cause. So the zero of these shifts is unsure by about that much, and those from the blank were mostly more negative than the measured ones. This layer's mean shift is negative from the blank and positive from the stack with no layer, so the calculation doesn't show which way it moves a threshold.", "threshold_shift_of_all_cells_V": {"mean": -0.088, "standard_error": 0.078, "cells": 126, "mean_from_the_stack_with_no_layer": 0.186}, "r2SCAN": {"vacuum_step_hafnia_less_silica_eV": -2.639, "slab_gap_eV": 2.646, "highest_filled_state_shares": {"O": 0.91, "Si": 0.03, "Hf": 0.0, "Lu": 0.06, "Nb": 0.0}, "lowest_empty_state_shares": {"O": 0.29, "Si": 0.0, "Hf": 0.06, "Lu": 0.01, "Nb": 0.64}, "threshold_shift_V": 2.092, "largest_force_left_eV_per_angstrom": 0.113, "dopants": {"Lu": {"effective_coordination_number": 4.98, "oxygen_bond_angstrom": 2.206, "share_of_its_oxygens_on_Si": 0.56, "share_of_its_oxygens_on_Hf": 0.41}, "Nb": {"effective_coordination_number": 4.8, "oxygen_bond_angstrom": 1.922, "share_of_its_oxygens_on_Si": 0.0, "share_of_its_oxygens_on_Hf": 0.56}}, "Si_O_Si_bridges": 39, "oxygens_on_one_Si": 18, "O_O_bonds": 0}, "structure_from_the_learned_potentials": {"cell_angstrom": [10.5, 10.5, 29.0], "elements": "O O Si Si O O O O O Si O O O Si Si Si O O Si O Si O O Si O Si O Si O O O O O O O Si Si O Si O Si Si Si O O O Si Si O Si O O O O Si O O Si O O O O O O Si O O O O O Si O Hf O O O O Hf Hf Hf O O O O O Hf O Hf O Hf O O O O Hf Hf O O Hf O O O Hf Hf Hf O O O O Hf O O Hf O O Hf Hf O O O O O O O O Hf O Hf O O O O Hf O O O Hf Hf O Hf O O Hf O Lu O O O O O O O Nb Lu O O Lu Lu O O Lu O O Lu Nb O", "tags": "0101110001010011111010110011101101100000001000010100000110111011010100112212122211112121211122221212111212221122211211221221111211121221222112121111111111111111111111", "positions_angstrom": [[4.548, 9.423, 6.142], [9.811, 3.478, 9.194], [1.286, 8.733, 8.751], [0.722, 2.728, 9.509], [3.111, 4.187, 12.676], [3.922, 0.088, 10.211], [8.358, 1.677, 8.312], [8.595, 7.397, 7.605], [8.01, 4.345, 7.417], [4.243, 6.31, 10.136], [7.079, 8.586, 5.652], [0.806, 1.747, 10.795], [4.397, 6.359, 8.529], [4.321, 5.8, 7.032], [6.039, 10.441, 14.854], [7.738, 5.234, 16.098], [9.064, 5.915, 9.87], [8.017, 5.94, 12.217], [9.475, 5.683, 11.44], [0.946, 1.65, 8.294], [9.361, 7.261, 9.033], [2.76, 8.645, 8.063], [5.985, 1.417, 9.541], [6.443, 7.997, 16.571], [8.089, 6.135, 5.426], [7.242, 4.876, 6.073], [6.751, 9.504, 10.961], [4.357, 1.559, 9.641], [0.949, 10.252, 12.531], [6.336, 0.711, 5.17], [2.876, 6.956, 10.732], [6.855, 1.239, 15.36], [6.229, 2.314, 7.209], [6.227, 6.764, 13.681], [0.546, 3.041, 15.52], [0.662, 1.818, 6.683], [0.393, 9.435, 6.076], [3.767, 2.085, 8.144], [6.037, 2.273, 5.612], [2.039, 2.406, 6.107], [8.977, 3.139, 7.881], [6.831, 1.205, 8.21], [0.376, 0.255, 11.148], [0.237, 0.528, 5.777], [6.647, 10.227, 7.589], [4.456, 2.57, 5.471], [3.451, 2.866, 6.726], [8.339, 9.344, 11.209], [1.895, 8.942, 5.634], [4.344, 3.858, 11.721], [9.952, 2.892, 6.598], [6.951, 3.549, 5.1], [3.434, 4.455, 7.009], [9.718, 8.455, 5.483], [8.378, 7.651, 6.018], [4.279, 2.379, 11.065], [4.131, 4.728, 10.363], [3.227, 8.516, 6.489], [9.259, 0.178, 11.005], [10.238, 4.337, 11.755], [7.573, 6.846, 16.311], [3.613, 6.975, 6.162], [6.824, 9.016, 15.304], [5.575, 6.759, 11.038], [6.135, 9.835, 6.091], [1.803, 3.863, 9.65], [0.512, 7.299, 8.927], [0.127, 6.775, 11.994], [0.296, 9.447, 7.689], [5.799, 5.492, 6.466], [6.333, 5.955, 12.293], [8.855, 8.448, 9.966], [1.434, 0.187, 22.37], [5.269, 8.942, 21.891], [2.441, 8.362, 16.858], [0.066, 0.191, 23.843], [5.839, 1.844, 17.912], [9.271, 1.937, 23.47], [1.433, 7.187, 22.369], [9.271, 8.936, 23.473], [1.231, 7.243, 20.143], [10.212, 7.306, 15.633], [10.204, 10.411, 15.642], [6.619, 8.696, 17.996], [5.314, 7.19, 23.849], [4.983, 9.761, 11.702], [8.126, 0.187, 23.899], [4.576, 5.765, 19.861], [2.546, 1.937, 22.087], [7.589, 5.286, 19.36], [5.793, 5.394, 18.313], [3.814, 8.58, 12.792], [0.066, 7.19, 23.844], [8.126, 3.688, 23.897], [4.018, 8.936, 23.474], [6.682, 7.188, 22.375], [1.333, 10.184, 20.107], [0.018, 5.443, 21.886], [10.004, 2.162, 19.815], [7.794, 1.938, 22.087], [5.718, 0.125, 13.31], [6.393, 7.002, 20.246], [4.345, 5.137, 16.581], [1.433, 3.688, 22.37], [2.234, 8.778, 18.947], [8.125, 7.186, 23.9], [5.314, 0.189, 23.848], [7.795, 5.438, 22.086], [4.022, 9.845, 18.503], [2.472, 3.532, 18.647], [7.796, 8.937, 22.087], [5.314, 3.689, 23.849], [4.018, 5.437, 23.475], [4.634, 10.257, 15.685], [3.933, 3.835, 20.097], [4.019, 1.936, 23.476], [5.477, 8.95, 19.632], [3.85, 7.658, 19.77], [0.019, 8.942, 21.887], [5.268, 5.442, 21.892], [0.778, 4.963, 17.847], [0.066, 3.689, 23.842], [2.873, 3.688, 23.897], [5.781, 4.414, 12.315], [2.873, 5.835, 15.433], [5.207, 2.151, 19.858], [9.149, 3.996, 19.836], [6.683, 0.186, 22.376], [6.108, 0.265, 20.259], [6.553, 3.694, 20.253], [0.323, 8.856, 18.015], [2.874, 0.187, 23.898], [0.168, 5.556, 19.664], [0.018, 1.942, 21.885], [2.547, 8.938, 22.083], [0.833, 2.169, 18.298], [9.27, 5.437, 23.472], [6.682, 3.688, 22.375], [5.267, 1.943, 21.891], [3.83, 0.962, 17.16], [9.039, 6.711, 19.468], [2.873, 7.187, 23.897], [7.223, 2.534, 16.745], [2.546, 5.438, 22.085], [1.722, 5.021, 11.327], [3.267, 5.43, 18.257], [5.052, 7.196, 16.37], [6.355, 4.345, 15.829], [8.597, 8.756, 12.68], [8.137, 4.498, 17.505], [1.66, 8.47, 14.394], [3.41, 1.717, 19.023], [0.722, 8.816, 16.023], [8.342, 7.304, 14.056], [2.0, 0.621, 16.59], [8.916, 5.126, 15.029], [3.628, 7.974, 14.92], [0.658, 5.232, 15.747], [8.991, 1.884, 17.3], [1.203, 3.756, 20.275], [1.675, 8.354, 12.169], [3.626, 3.18, 16.854], [1.168, 9.534, 10.175], [9.792, 9.086, 19.841], [0.254, 1.566, 16.496], [9.043, 0.508, 19.827]]}, "structure_after_r2SCAN": {"cell_angstrom": [10.5, 10.5, 29.0], "elements": "O O Si Si O O O O O Si O O O Si Si Si O O Si O Si O O Si O Si O Si O O O O O O O Si Si O Si O Si Si Si O O O Si Si O Si O O O O Si O O Si O O O O O O Si O O O O O Si O Hf O O O O Hf Hf Hf O O O O O Hf O Hf O Hf O O O O Hf Hf O O Hf O O O Hf Hf Hf O O O O Hf O O Hf O O Hf Hf O O O O O O O O Hf O Hf O O O O Hf O O O Hf Hf O Hf O O Hf O Lu O O O O O O O Nb Lu O O Lu Lu O O Lu O O Lu Nb O", "tags": "0101110001010011111010110011101101100000001000010100000110111011010100112212122211112121211122221212111212221122211211221221111211121221222112121111111111111111111111", "positions_angstrom": [[4.548, 9.423, 6.142], [9.813, 3.482, 9.193], [1.286, 8.733, 8.751], [0.709, 2.716, 9.504], [3.106, 4.129, 12.67], [3.871, 0.077, 10.112], [8.358, 1.677, 8.312], [8.595, 7.397, 7.605], [8.01, 4.345, 7.417], [4.205, 6.271, 10.12], [7.079, 8.586, 5.652], [0.759, 1.752, 10.801], [4.397, 6.359, 8.529], [4.321, 5.8, 7.032], [5.996, 10.48, 14.705], [7.579, 5.268, 15.92], [9.085, 5.896, 9.86], [7.954, 5.949, 12.159], [9.434, 5.686, 11.442], [0.946, 1.65, 8.294], [9.364, 7.248, 9.024], [2.76, 8.645, 8.063], [5.978, 1.422, 9.541], [6.326, 8.035, 16.428], [8.089, 6.135, 5.426], [7.242, 4.876, 6.073], [6.676, 9.472, 10.801], [4.348, 1.555, 9.608], [0.783, 10.233, 12.498], [6.336, 0.711, 5.17], [2.823, 6.899, 10.713], [6.858, 1.243, 15.221], [6.229, 2.314, 7.209], [6.157, 6.723, 13.651], [0.339, 3.092, 15.316], [0.662, 1.818, 6.683], [0.393, 9.435, 6.076], [3.767, 2.085, 8.144], [6.037, 2.273, 5.612], [2.039, 2.406, 6.107], [8.977, 3.139, 7.881], [6.831, 1.205, 8.21], [0.274, 0.268, 11.105], [0.237, 0.528, 5.777], [6.647, 10.227, 7.589], [4.456, 2.57, 5.471], [3.451, 2.866, 6.726], [8.256, 9.374, 11.117], [1.895, 8.942, 5.634], [4.334, 3.807, 11.7], [9.952, 2.892, 6.598], [6.951, 3.549, 5.1], [3.434, 4.455, 7.009], [9.718, 8.455, 5.483], [8.378, 7.651, 6.018], [4.259, 2.325, 11.065], [4.115, 4.689, 10.354], [3.227, 8.516, 6.489], [9.166, 0.213, 10.891], [10.208, 4.352, 11.804], [7.446, 6.868, 16.219], [3.613, 6.975, 6.162], [6.726, 9.036, 15.161], [5.522, 6.73, 11.026], [6.135, 9.835, 6.091], [1.802, 3.838, 9.667], [0.512, 7.299, 8.927], [0.024, 6.806, 12.049], [0.296, 9.447, 7.689], [5.799, 5.492, 6.466], [6.281, 5.92, 12.263], [8.862, 8.42, 9.972], [1.212, 0.254, 22.142], [5.047, 9.008, 21.663], [2.285, 8.471, 16.706], [-0.156, 0.258, 23.615], [5.673, 1.917, 17.688], [9.049, 2.004, 23.242], [1.211, 7.254, 22.141], [9.049, 9.002, 23.245], [1.028, 7.301, 19.929], [10.059, 7.372, 15.494], [9.993, 10.471, 15.499], [6.491, 8.778, 17.834], [5.092, 7.257, 23.621], [4.935, 9.768, 11.584], [7.904, 0.254, 23.671], [4.382, 5.824, 19.628], [2.324, 2.004, 21.859], [7.407, 5.341, 19.154], [5.616, 5.424, 18.104], [3.728, 8.645, 12.704], [-0.156, 7.257, 23.616], [7.904, 3.754, 23.669], [3.796, 9.003, 23.246], [6.46, 7.254, 22.147], [1.132, 10.264, 19.907], [-0.204, 5.51, 21.658], [9.802, 2.197, 19.527], [7.572, 2.004, 21.859], [5.698, 0.16, 13.16], [6.192, 7.06, 20.027], [4.198, 5.171, 16.373], [1.211, 3.754, 22.142], [2.057, 8.856, 18.763], [7.903, 7.253, 23.672], [5.092, 0.256, 23.62], [7.573, 5.505, 21.858], [3.84, 9.924, 18.304], [2.302, 3.594, 18.435], [7.574, 9.003, 21.859], [5.092, 3.756, 23.621], [3.796, 5.504, 23.247], [4.57, 10.338, 15.521], [3.748, 3.894, 19.879], [3.797, 2.003, 23.248], [5.279, 9.023, 19.412], [3.66, 7.723, 19.561], [-0.203, 9.008, 21.659], [5.046, 5.509, 21.664], [0.606, 5.013, 17.63], [-0.156, 3.755, 23.614], [2.651, 3.755, 23.669], [5.769, 4.368, 12.289], [2.741, 5.909, 15.244], [5.026, 2.217, 19.63], [8.966, 4.054, 19.636], [6.461, 0.253, 22.148], [5.911, 0.332, 20.043], [6.356, 3.76, 20.04], [0.147, 8.939, 17.819], [2.652, 0.254, 23.67], [-0.02, 5.604, 19.44], [-0.204, 2.009, 21.657], [2.325, 9.004, 21.855], [0.722, 2.191, 18.092], [9.048, 5.504, 23.244], [6.46, 3.754, 22.147], [5.045, 2.009, 21.663], [3.674, 1.034, 16.932], [8.854, 6.769, 19.256], [2.651, 7.254, 23.669], [7.113, 2.572, 16.586], [2.324, 5.504, 21.857], [1.701, 4.985, 11.341], [3.092, 5.494, 18.037], [4.919, 7.26, 16.248], [6.211, 4.364, 15.644], [8.445, 8.866, 12.625], [7.976, 4.53, 17.327], [1.533, 8.484, 14.269], [3.251, 1.779, 18.794], [0.563, 8.898, 15.848], [8.264, 7.37, 13.945], [1.849, 0.696, 16.32], [8.785, 5.167, 14.884], [3.515, 8.059, 14.804], [0.503, 5.291, 15.529], [8.876, 1.968, 17.261], [1.014, 3.825, 20.047], [1.592, 8.364, 12.079], [3.449, 3.235, 16.64], [1.132, 9.559, 10.155], [9.57, 9.103, 19.615], [0.103, 1.617, 16.303], [8.853, 0.542, 19.667]]}, "run_times": ["melt and quench of 2 cells with the learned potential PET-MAD, 64 runs (166 atoms): 3,004 to 6,030 s each on 4 vCPUs (AMD EPYC).", "r²SCAN relaxation, 127 runs (166 atoms): 113 to 1,209 s each on 16 vCPUs (AMD EPYC, Intel Xeon).", "HSE06 single point, 4 runs (166 atoms): 428 to 587 s each on 16 vCPUs (AMD EPYC)."]}